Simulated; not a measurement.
{"formula": "ScTi2N", "space_group": "Cmmm", "property": "surface energy and work function", "of": {"face": "(1 0 0)", "termination": "ScTi2N, with ScTi2N at 2.29 Å beneath it as cut"}, "method": {"name": "r²SCAN on a slab", "program": "dft", "known_error": "In our r²SCAN tests, work functions were 0.2 eV too low on average and up to 0.7 (37 faces of 16 crystals), and five elements' mean surface energies within 21% of measurement; compounds' are untested."}, "notes": ["The surface stress is rough: in our test on one face of a metal, it went from 0.8 to 1.9 N/m with the mesh and the thickness.", "The cut breaks 30.3 Sc–Ti (3.08 Å), 7.6 Sc–N (2.29 Å) and 7.6 Ti–Ti (2.79 Å) bonds per nm², for the two new faces together.", "The slab is bare and stoichiometric. A learned potential (PET-OMat) chose its cut and starting positions, from which r²SCAN relaxed it. A reconstruction may have been missed, and no other thickness was tried."], "values": {"surface_energy_J_per_m2": 1.66, "work_function_eV": 3.74, "tensile_surface_stress_averaged_over_directions_N_per_m": 1.1, "outer_atoms_move_out_from_slab_middle_A": {"Ti": -0.07, "N": 0.1, "Sc": -0.1}}, "structure": {"cell": {"a": 4.588, "b": 8.675, "c": 3.039}, "sites": [["Sc", "2a", 0, 0, 0], ["Ti", "4j", 0, 0.3415, 0.5], ["N", "2b", 0.5, 0, 0]], "relaxed_in": "r²SCAN", "starting_structure": "a calculated one from the Alexandria database", "slab": {"atoms": 28, "thickness_A": 16.1, "surface_cell": {"a": 3.04, "b": 8.67, "gamma": 90.0}}}, "ground_state": {"method": "r²SCAN", "program": "dft", "energy_above_hull_meV_per_atom": 77, "magnetic_order": "none"}, "run_times": {"this_property": ["The learned potential PET-OMat, first guess at the structure, which DFT may not use (4 atoms): 12 s on 4 vCPUs (Intel Xeon).", "The learned potential PET-OMat, screening and relaxations of candidate slabs, 3 runs (at most 112 atoms): from 21 s (1 face) to 2.5 min (12 faces) on 16 vCPUs, summing to 3.4 min.", "r²SCAN relaxation in a fixed cell, 3 runs (cell with vacuum, 4 steps): from 16 s (16 atoms, 96 k-points) to 40 s (32 atoms, 48 k-points) on 16 vCPUs (AMD EPYC), summing to 85 s.", "r²SCAN relaxation in a fixed cell (16 atoms, 96 k-points, cell with vacuum, 5 steps): 64 s on 4 vCPUs (Intel Xeon 6975P-C).", "r²SCAN single point, 5 runs: from 15 s (8 atoms, 1,728 k-points) to 49 s (32 atoms, 108 k-points, cell with vacuum) on 16 vCPUs (AMD EPYC), summing to 2.2 min.", "r²SCAN single point, 3 runs (4 atoms): from 35 s (3,240 k-points) to 63 s (3,654 k-points) on 4 vCPUs (Intel Xeon), summing to 2.4 min.", "Together these used 2.1 vCPU-hours.", "These runs were for 4 cuts of its faces together."]}}